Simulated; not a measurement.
{"formula": "Pb2ZrTiO6", "space_group": "R3m", "property": "point defect", "of": {"defect": "As on Ti's site"}, "method": {"name": "r²SCAN supercell at one k-point, searched from several starting structures in PBEsol, relaxed in VASP, given its energies by single points in our DFT code, corrected for its size, and set against HSE06's band edges, with VASP's changes of energy in a larger supercell of 130 atoms", "program": "VASP 6.6.1 for the supercells' structures, with our DFT code for their energies, our DFT code for the band edges and the permittivity, and pydefect 0.10.1 for the correction", "known_error": "Twenty donors' levels were 0.15 eV from measured ones on average, but the seven deeper than 0.1 eV were 0.4 off and the worst 1.4; formation energies were 0.5 eV off for Schottky and Frenkel pairs, nearly all in halides, and a like calculation of neutral oxygen vacancies was 0.8 eV off; those tests had no larger supercell. All those tests but the oxygen vacancies' had VASP's energies for the supercells, and not our DFT code's. The cells weren't relaxed again in our DFT code, which would usually change the energies only slightly."}, "notes": ["Charges from +1 to −1 were calculated, in a supercell of 60 atoms whose images lie 10.0 Å apart. There, at one mean-value k-point, away from Γ, VASP relaxed 13 defect structures with PBEsol, and then, with r²SCAN, the best at each charge that the defect held. A relaxation stops, often at its first step in the second functional, once it is predicted to gain under 4 meV more in the first or 8 meV in the second, and that gain is counted. One that runs out of steps may have up to 50 meV left. The size correction (after Kumagai and Oba) uses a static permittivity of 30 to 171 by axis.", "Only the nearest neighbours are listed, so longer bonds may be left out. In such a compound of Pb and Ti, HSE06's gap may be too wide as well as too narrow, and the levels' depths err with it. The edges' error also passes into the formation energies of charged states, and of those with a shallow or localised carrier.", "The remaining notes are on the crystal's structure and ground state.", "In a wide-gap oxide of Ti, V, Nb, Ta, Mo or W, the gap in r²SCAN is typically 0 to 15% below the measured edge of absorption, by our tests."], "caution": "Some of these results are doubtful; see the notes after them.", "values": {"host_band_gap_eV": 3.88, "stable_charges": [1, -1], "transition_levels": [{"charges": "+1/-1", "above_valence_band_eV": 2.59, "below_conduction_band_eV": 1.29}], "formation_energy_with_fermi_level_at_valence_band_top_eV": {"+1": -0.92, "-1": 4.26}, "formation_energy_with_fermi_level_in_mid_gap_eV": 1.02, "growth_for_these_energies": {"favours_the_defect": "most", "chemical_potentials_from_elements_at_0_K_eV": {"As": -0.12, "Ti": -5.59}, "in_equilibrium_with": ["the phases into which the crystal would decompose, in its place", "solid PbO from the Materials Project", "solid PbTiO₃ from the Materials Project", "solid Pb₈O₅(AsO₄)₂ from the Materials Project", "solid Pb₂As₂O₅ from the Materials Project"]}}, "structure": {"cell": {"a": 5.735, "c": 14.245}, "sites": [["Pb", "3a", 0, 0, 0], ["Pb", "3a", 0, 0, 0.4975], ["Zr", "3a", 0, 0, 0.7296], ["Ti", "3a", 0, 0, 0.2297], ["O", "9b", 0.1667, 0.8333, 0.2936], ["O", "9b", 0.1768, 0.8232, 0.7987]], "relaxed_in": "r²SCAN", "starting_structure": "a calculated one from the Materials Project"}, "ground_state": {"method": "r²SCAN", "program": "our DFT code", "energy_above_hull_meV_per_atom": 31, "magnetic_order": "none"}, "notes_on_the_results": {"notes": ["Aligned by the mean electrostatic potential, HSE06's valence-band top lies 0.43 eV below r²SCAN's, and its conduction-band bottom 0.46 eV above r²SCAN's, whose gap is 2.99 eV with the supercell's settings. These values leave out spin–orbit coupling, which narrows the ground state's gap by 0.04 eV. Unless it is said below, a deep level stays put while those edges move, so its depth changes by that edge's shift.", "The formation energies and levels are from single points in our DFT code with r²SCAN, at the same k-point, on the structures that VASP relaxed: the perfect cell's and the defect's at charges of +1, 0 and −1, and also as the trapped electron distorts it. The elements' energies are our DFT code's too, as the chemical potentials are. The structures, the spins, the orbitals that decide which states count and the changes in the larger supercell are VASP's. So are r²SCAN's own gap and band edges above.", "With r²SCAN, VASP also relaxed the states that are stable or nearly so in a larger supercell, of 130 atoms whose images lie 12.8 Å apart, and corrected them likewise. That changed their energies by +0.04 eV at +1, −0.03 eV at 0 and −0.08 eV at −1. The results include those changes, while the structures and any other state's energy are the first cell's. Counting from the valence-band top, the first cell alone gave (+1/−1) at 2.65 eV.", "The level (+1/−1) takes more than one electron at once (negative U), and there the charge 0 lies 0.67 eV higher with its electron self-trapped (and its self-interaction taken out).", "At a charge of +1, it has 6 O at 1.83 to 1.91 Å, where Ti had 6 O at 1.89 to 2.09 Å. At a charge of −1, it has 3 O at 1.84 to 1.92 Å, where Ti had 6 O at 1.89 to 2.09 Å (of which 3 O are now 2.35 to 2.52 Å away), and lies 0.3 Å off the site.", "These energies put the crystal 31 meV per atom above its competing phases of other formulas, so it is taken as level with them, which narrows the chemical potentials' range or fixes them.", "These further numbers aren't settled. The distortion that traps the electron costs 1.55 eV, so that its light would peak at 1.71 eV.", "With the Fermi level at the valence-band top, the formation energy is 2.34 eV at a charge of 0. By these runs that charge is never stable.", "O₂ is taken as no richer than at 1000 K and 1 bar, and all else is at 0 K. With the Fermi level less than 0.92 eV above the valence-band top its energy is below zero, so it would form until it had pushed the Fermi level back.", "The functionals r²SCAN, HSE06 and DD-RSH-CAM agree that this defect can turn positive (a donor level) or negative (an acceptor level), and that it is stable at a charge of +1 and −1. A level counts here however deep it is, and needn't dope the crystal. The one level that can be compared is (+1/−1): r²SCAN, HSE06 and DD-RSH-CAM put it 67%, 65% and 63% of the way up their gaps, and differ by 4% of the gap. These results aren't independent: each hybrid starts from r²SCAN's structures and spins and tries no other charge, and r²SCAN takes HSE06's band edges. The programs differ too, since r²SCAN's energies are our DFT code's and a hybrid's are VASP's, which can account for part of any disagreement. In r²SCAN, the two programs put this defect's levels up to 0.02 eV apart, or 0.4% of the gap.", "The remaining notes are on the crystal's structure and ground state.", "Another structure of this formula, one from the Materials Project in space group P4mm, lies 10 meV per atom below the crystal."]}, "run_times": {"this_property": ["Our DFT code, r²SCAN single point, 6 runs: from 6 s (10 atoms, 4×4×4 k-mesh) to 88 s (60 atoms, 1 k-point, spin-polarised) on 4 vCPUs, summing to 4.0 min.", "Our DFT code, HSE06 single point with band energies (10 atoms, 50 k-points, bands at 3 k-points): 34 s on 16 vCPUs (AMD EPYC).", "Our DFT code, r²SCAN single point with band energies, 2 runs (10 atoms, 5×5×5 k-mesh): 7 s (bands at 4 k-points) and 36 s (bands at 16 k-points) on 4 vCPUs.", "Our DFT code, r²SCAN DFPT Γ-point phonons, permittivity and Born charges with their ground state (10 atoms, 4×4×4 k-mesh, further k-points of its own for the field's response): 17 s on 16 vCPUs (AMD EPYC).", "Our DFT code, r²SCAN DFPT Γ-point phonons with their ground state (10 atoms, 320 k-points): 36 s on 16 vCPUs (AMD EPYC).", "pydefect, finite-size charge corrections, 19 runs: 2 to 4 s each on 4 vCPUs (AMD EPYC), summing to 54 s.", "Its runs, timed or not, include those on the perfect crystal, and any on an element, but not those behind its hull of competing phases."]}}